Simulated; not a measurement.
{"formula": "Ba3NbF10", "space_group": "Cmcm", "property": "Raman spectrum", "method": {"name": "harmonic modes at Γ, from force constants by displacements in r²SCAN, and Raman tensors by perturbation theory in PBEsol, with Placzek's formula for a powder's areas at 532 nm and 300 K, off resonance", "program": "The DFT code, with our own scripts for the modes, their symmetries and their areas", "known_error": "In our tests on 11 magnets with a gap, ten of them with a U, half of 62 measured Raman lines were met within 1.2%, and nine in ten within 3.8%."}, "notes": ["Strongest means of largest area. Widths aren't calculated, and a narrow line may stand taller.", "At third order the DFT code takes a magnet only in a GGA without a U, whose gap is usually far too narrow, and the response may then be several times too large. So the lines' areas, the permittivity and any longitudinal frequency are unsettled, and nothing that rests on them counts as a value.", "Only a few kinds of bond are examined in naming a mode's motion, so it may also stretch others.", "Scattering by magnons is left out.", "The remaining notes are on the crystal's structure and ground state.", "r²SCAN can choose the wrong magnetic order, or give one to a crystal that really has none."], "caution": "Some of these results are doubtful; see the notes after them.", "values": {"lines_allowed_by_symmetry": 42, "strongest_line_cm-1": null, "strongest_line_percent_of_area": null, "strongest_line_efficiency_1e-9_per_cm_per_sr": null, "total_efficiency_1e-9_per_cm_per_sr": null, "lines": [{"frequency_cm-1": 53, "symmetry": "B2g", "area_percent_of_strongest": null, "kinetic_energy_and_motion": "Ba 79%, F 21%"}, {"frequency_cm-1": 54, "symmetry": "B1g", "area_percent_of_strongest": null, "kinetic_energy_and_motion": "Ba 86%"}, {"frequency_cm-1": 75, "symmetry": "B3g", "area_percent_of_strongest": null, "kinetic_energy_and_motion": "F 46%, Ba 37%, Nb 17%; shifts NbF₈ groups"}, {"frequency_cm-1": 80, "symmetry": "B1g", "area_percent_of_strongest": null, "kinetic_energy_and_motion": "Ba 71%, F 24%"}, {"frequency_cm-1": 81, "symmetry": "Ag", "area_percent_of_strongest": null, "kinetic_energy_and_motion": "Ba 67%, F 19%"}, {"frequency_cm-1": 87, "symmetry": "B3g", "area_percent_of_strongest": null, "kinetic_energy_and_motion": "Ba 62%, F 25%"}, {"frequency_cm-1": 95, "symmetry": "Ag", "area_percent_of_strongest": null, "kinetic_energy_and_motion": "Ba 80%"}, {"frequency_cm-1": 99, "symmetry": "B1g", "area_percent_of_strongest": null, "kinetic_energy_and_motion": "Ba 96%"}, {"frequency_cm-1": 106, "symmetry": "B3g", "area_percent_of_strongest": null, "kinetic_energy_and_motion": "F 83%; turns NbF₈ groups"}, {"frequency_cm-1": 123, "symmetry": "Ag", "area_percent_of_strongest": null, "kinetic_energy_and_motion": "Ba 52%, F 32%, Nb 16%"}, {"frequency_cm-1": 135, "symmetry": "B1g", "area_percent_of_strongest": null, "kinetic_energy_and_motion": "F 50%, Ba 28%, Nb 22%"}, {"frequency_cm-1": 136, "symmetry": "B2g", "area_percent_of_strongest": null, "kinetic_energy_and_motion": "F 86%; turns NbF₈ groups"}, {"frequency_cm-1": 143, "symmetry": "B3g", "area_percent_of_strongest": null, "kinetic_energy_and_motion": "Ba 81%, F 16%"}, {"frequency_cm-1": 145, "symmetry": "B1g", "area_percent_of_strongest": null, "kinetic_energy_and_motion": "F 72%, Nb 20%"}, {"frequency_cm-1": 155, "symmetry": "Ag", "area_percent_of_strongest": null, "kinetic_energy_and_motion": "Ba 91%"}, {"frequency_cm-1": 163, "symmetry": "B2g", "area_percent_of_strongest": null, "kinetic_energy_and_motion": "F 97%"}, {"frequency_cm-1": 170, "symmetry": "Ag", "area_percent_of_strongest": null, "kinetic_energy_and_motion": "F 98%; bends NbF₈ groups"}, {"frequency_cm-1": 189, "symmetry": "B2g", "area_percent_of_strongest": null, "kinetic_energy_and_motion": "F 97%"}, {"frequency_cm-1": 223, "symmetry": "B2g", "area_percent_of_strongest": null, "kinetic_energy_and_motion": "F 100%"}, {"frequency_cm-1": 226, "symmetry": "B1g", "area_percent_of_strongest": null, "kinetic_energy_and_motion": "F 92%"}, {"frequency_cm-1": 236, "symmetry": "B2g", "area_percent_of_strongest": null, "kinetic_energy_and_motion": "F 100%"}, {"frequency_cm-1": 243, "symmetry": "B3g", "area_percent_of_strongest": null, "kinetic_energy_and_motion": "F 97%"}, {"frequency_cm-1": 262, "symmetry": "Ag", "area_percent_of_strongest": null, "kinetic_energy_and_motion": "F 85%"}, {"frequency_cm-1": 265, "symmetry": "B1g", "area_percent_of_strongest": null, "kinetic_energy_and_motion": "F 98%"}, {"frequency_cm-1": 270, "symmetry": "B1g", "area_percent_of_strongest": null, "kinetic_energy_and_motion": "F 98%; bends NbF₈ groups"}, {"frequency_cm-1": 278, "symmetry": "B3g", "area_percent_of_strongest": null, "kinetic_energy_and_motion": "F 98%; bends NbF₈ groups"}, {"frequency_cm-1": 291, "symmetry": "B3g", "area_percent_of_strongest": null, "kinetic_energy_and_motion": "F 98%; bends NbF₈ groups"}, {"frequency_cm-1": 291, "symmetry": "Ag", "area_percent_of_strongest": null, "kinetic_energy_and_motion": "F 91%; bends NbF₈ groups"}, {"frequency_cm-1": 294, "symmetry": "B2g", "area_percent_of_strongest": null, "kinetic_energy_and_motion": "F 100%; stretches Nb–F antisymmetrically"}, {"frequency_cm-1": 318, "symmetry": "B1g", "area_percent_of_strongest": null, "kinetic_energy_and_motion": "F 99%; bends NbF₈ groups"}, {"frequency_cm-1": 322, "symmetry": "B3g", "area_percent_of_strongest": null, "kinetic_energy_and_motion": "F 69%, Nb 30%; bends NbF₈ groups"}, {"frequency_cm-1": 327, "symmetry": "Ag", "area_percent_of_strongest": null, "kinetic_energy_and_motion": "F 93%; bends NbF₈ groups"}, {"frequency_cm-1": 336, "symmetry": "B1g", "area_percent_of_strongest": null, "kinetic_energy_and_motion": "F 95%; bends NbF₈ groups"}, {"frequency_cm-1": 353, "symmetry": "Ag", "area_percent_of_strongest": null, "kinetic_energy_and_motion": "F 95%"}, {"frequency_cm-1": 361, "symmetry": "B3g", "area_percent_of_strongest": null, "kinetic_energy_and_motion": "F 99%; stretches Nb–F antisymmetrically"}, {"frequency_cm-1": 371, "symmetry": "Ag", "area_percent_of_strongest": null, "kinetic_energy_and_motion": "F 95%"}, {"frequency_cm-1": 373, "symmetry": "B2g", "area_percent_of_strongest": null, "kinetic_energy_and_motion": "F 100%; bends NbF₈ groups"}, {"frequency_cm-1": 386, "symmetry": "B1g", "area_percent_of_strongest": null, "kinetic_energy_and_motion": "F 95%"}, {"frequency_cm-1": 425, "symmetry": "Ag", "area_percent_of_strongest": null, "kinetic_energy_and_motion": "F 86%; stretches Nb–F"}, {"frequency_cm-1": 432, "symmetry": "B1g", "area_percent_of_strongest": null, "kinetic_energy_and_motion": "F 62%, Nb 37%; stretches Nb–F antisymmetrically"}, {"frequency_cm-1": 469, "symmetry": "B3g", "area_percent_of_strongest": null, "kinetic_energy_and_motion": "F 69%, Nb 31%; stretches Nb–F antisymmetrically"}, {"frequency_cm-1": 546, "symmetry": "Ag", "area_percent_of_strongest": null, "kinetic_energy_and_motion": "F 96%; stretches Nb–F"}], "optical_modes_by_where_symmetry_allows_them": {"Raman": "12Ag + 12B1g + 8B2g + 10B3g", "infrared": "10B1u + 12B2u + 10B3u", "neither Raman nor infrared": "7Au"}, "mean_electronic_permittivity_in_PBEsol": null}, "structure": {"cell": {"a": 10.992, "b": 13.168, "c": 6.066}, "sites": [["Ba", "4c", 0, 0.1127, 0.25], ["Ba", "8g", 0.2135, 0.3877, 0.25], ["Nb", "4c", 0, 0.6804, 0.25], ["F", "8e", 0.1387, 0, 0], ["F", "8f", 0, 0.3953, 0.0387], ["F", "8g", 0.1618, 0.5979, 0.25], ["F", "16h", 0.1172, 0.234, 0.5397]], "relaxed_in": "r²SCAN", "starting_structure": "a guess, made by putting other elements into another crystal's structure, and relaxing or resizing it with learned potentials"}, "ground_state": {"method": "r²SCAN", "program": "dft", "energy_above_hull_meV_per_atom": 0, "magnetic_order": "ferromagnetic", "kind_of_order_is_decided_in_this_method": false}, "notes_on_the_results": {"notes": ["By the unsettled areas, the line of largest area, at 373 cm⁻¹ and of symmetry B2g, has an efficiency of 15.5 × 10⁻⁹ per cm and steradian, and 16% of the area of all the lines. Together, they have 94.7 × 10⁻⁹ per cm and steradian.", "The line at 546 cm⁻¹ is 82% as strong as the strongest, so a small error could make them change places.", "A spectrum might not resolve the strongest and the line at 371.5 cm⁻¹. As one line, they would have an efficiency of 21.3 × 10⁻⁹ per cm and steradian, but only vibrations that symmetry makes equal count as one line here.", "In the vibration at 373 cm⁻¹, with the largest move of an atom taken as 0.1 Å, the first-order changes of length include −0.04 to +0.04 Å for Nb–F (2.01 to 2.13 Å long, and changing most at 2.13) and −0.09 to +0.09 Å for Ba–F (2.61 to 3.09 Å long, and changing most at 2.68).", "For the three strongest lines by the unsettled areas, the sites with at least 15% of the kinetic energy are: F2 (55%), F4 (23%) and F3 (22%) in the B2g line at 373 cm⁻¹; F2 (65%) and F3 (17%) in the Ag line at 546 cm⁻¹; Ba1 (39%) and Ba2 (28%) in the Ag line at 81 cm⁻¹. An element's sites are numbered in the structure's order.", "With a least direct gap of only 1.37 eV in PBEsol, the Raman strengths are rough, and in our test a gap of 1.2 eV gave ZnO the wrong strongest line. They grow fast as a gap narrows, so any error in the gap shows in them, and a laser of 2.33 eV that is near the real gap, or above it, gives other strengths, by resonance.", "A separate calculation of its harmonic spectrum, by frozen waves, found no imaginary mode at its own wavevectors.", "The remaining notes are on the crystal's structure and ground state.", "The magnetic order is undecided, since the lowest states are too close to rank with confidence.", "The gap depends on the order: in r²SCAN and on the same k-points, another state, with opposed spins and no net moment, has a gap that is 0.06 eV wider.", "Without a U, the gap in r²SCAN of a compound with moments on an open d shell can be several times too narrow."]}, "run_times": {"this_property": ["r²SCAN finite-difference Γ-point phonons with their ground state (28 atoms, 48 k-points, spin-polarised): 5.3 min on 16 vCPUs (AMD EPYC).", "PBEsol single point (28 atoms, 24 k-points, spin-polarised): 29 s on 4 vCPUs (Intel Xeon).", "PBEsol single point (28 atoms, 90 k-points, spin-polarised): 19 s on 16 vCPUs (Intel Xeon).", "PBEsol DFPT Raman tensors and χ⁽²⁾ with their ground state (28 atoms, 36 k-points, spin-polarised): 35 min on 16 vCPUs (Intel Xeon).", "PBEsol single point with band energies, 2 runs (28 atoms, 90 k-points, spin-polarised): 17 s (bands at 19 k-points) and 67 s (bands at 52 k-points) on 16 vCPUs.", "Together these used 11 vCPU-hours."]}}